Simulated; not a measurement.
{"title": "Selective deposition: HfCl₄ [hafnium tetrachloride] on a layer of the inhibitor PhCOOH [benzoic acid] on amorphous Si₃N₄ with 4.3 NH₂ and 4.3 NH per nm²", "layer": {"each_molecule_binds_by": "PhCOOH + NH₂* → C₇H₅O₂* + NH₃", "molecules_in_the_full_cell": 5, "molecules_per_nm2": 4.3, "note": "The layer is taken as given here, whether or not it would form and last at a process's temperature."}, "notation": "A star marks what is bound to the surface, and an inhibitor's group is written as its formula in square brackets.", "series": [{"series": "Selective deposition: HfCl₄ [hafnium tetrachloride] on a layer of PhCOOH [benzoic acid] on each surface", "what_changes": "the surface"}, {"series": "Selective deposition: each precursor on a layer of PhCOOH [benzoic acid] on amorphous Si₃N₄ with 4.3 NH₂ and 4.3 NH per nm²", "what_changes": "the precursor"}, {"series": "Selective deposition: HfCl₄ [hafnium tetrachloride] on a layer of each inhibitor on amorphous Si₃N₄ with 4.3 NH₂ and 4.3 NH per nm²", "what_changes": "the inhibitor"}], "method": {"slab": "The slab was cut from a glass that learned NEP potentials quenched from the melt, and that r²SCAN+rVV10 relaxed to zero stress. Its lower part is held, and the cut bonds there are capped with H. The learned PET-MAD-S 1.6 annealed both the glass and the slab's top, and r²SCAN+rVV10 then chose among several forms. Learned potentials proposed the layer's packing. For this record DFT relaxed all but the 39 held atoms of the slab's 160 (Si₃₁C₃₅H₄₃N₄₁O₁₀), in a periodic cell of 10.73 by 10.87 Å at 87° (1.16 nm²) that is 30 Å high. Those atoms and that height are the full layer's.", "dft": "Plane-wave PAW DFT in our DFT code, with a cutoff of 540 eV (around which the plane waves fade out), the Γ point alone, Gaussian smearing of 0.01 eV and a dipole correction. Each gas is one molecule in a box, at the same cutoff. Structures were converged on r²SCAN+rVV10's own forces, to 0.05 eV/Å, or at worst 0.1, unless a doubt says otherwise, by our optimiser, in which a learned potential only chooses the next point. Each energy is then a single point with a search for lower electronic states, magnetic ones included. The values in HSE06-D3(BJ), optB88-vdW, rev-vdW-DF2 and ωB97M-V are such single points on r²SCAN+rVV10's structures, and not those methods' own minima or saddles. VASP 6.6.1 repeated r²SCAN+rVV10's single points, with its own PAW datasets and a cutoff of 600 eV.", "search": "The structures were proposed by the potential PET-MAD (PET-MAD-S 1.6, learned from r²SCAN without spin), with D3(BJ) added. For binding, the whole precursor was dropped on the layer from up to 32 starts, and the lowest were briefly annealed with the layer. A reaction's own start counts as bound too, unless the potential's way in to it has a hump that would hinder it. A lower start behind such a hump is noted, or listed as a reaction if it binds by over 1.8 eV. Each search's energies count from the lowest, in DFT, of a few forms of the layer alone, among them any lower one that it had itself made. These reactions were searched, unless a note says otherwise: the sort that is fastest on the clean face and up to two others, at the roomiest places that the layer leaves, and the likeliest of a few sorts of attack on the inhibitor. For each, the precursor was lowered into the layer from up to 32 starts, held with its bonds half made, and annealed. The lowest structures were climbed to saddles, or scanned along those bonds. Where the top was low, the precursor was also drawn back out by stages, to look for a higher point on its way in. DFT then converged the best path's top and its products, but didn't follow the path between them. A saddle has a negative curvature in DFT along the reacting bonds, and may have soft unstable motions besides. Where none was reached, the top is a structure that springs held, without the springs' energy, which can lie above or below the true saddle. Where the way in has a top too, the values are for the one whose free energy at 500 K is estimated to be higher, and each rate takes whichever is higher by its own method and temperature. A second learned potential also annealed some of the best structures, and its structure is used where DFT found that clearly lower. A lower pose or path, or another reaction altogether, may exist.", "states": "All of these are r²SCAN+rVV10's, unless a key names another method. An atom's number is its place in the cell, and a bonded neighbour is any atom within about 1.3 times the sum of the covalent radii, which at a saddle can be a mere contact. Energies count from the surface before the step, with any arriving gas far away. A slab's gap and edges are those of the whole thin slab at its k-points, surface states and underside included, so they aren't the material's own. The dipole is the whole cell's, and is positive where its positive end is on top. The room above a site is the mean distance to the inhibitors' nearest heavy atom from points 1.5, 3 and 4.5 Å above it, each counted up to 6 Å. Positions are those of the precursor and the atoms that hold it, with the vacuum along +z.", "rates": "Rates are by transition-state theory, from each named method's energies on r²SCAN+rVV10's structures, with a value for each temperature. The spread is the range of the methods' logarithms. rev-vdW-DF2 and optB88-vdW are close kin, so their agreement shows little. Gases are ideal, with their translation, rigid rotation, symmetry number and spin. Vibrations from the clean face are r²SCAN+rVV10's harmonic ones for the same sort of state without the inhibitor, so they leave out any entropy that crowding takes. Estimated vibrations come from a rule of ours, which turns a gas's rigid motions into soft vibrations and is fitted to calculated ones, so their prefactors are only typical ones. On 919 calculated states, most of them outside that fit, it misses the free energy's thermal part by 12% on average (about 13-fold in a rate at 280 °C), and by far more with bulky ligands, so it's shifted to match a like calculated state where there is one. Every site is taken to cover 0.2 nm², to match the calculated one, to ignore its neighbours and to trap each molecule that strikes it while it's empty. Desorption follows from that by detailed balance. “At once” marks a constant over kT/h, about 10¹³ s⁻¹, where this theory fails and no spread is given. A reaction's rate is how fast an unreacted site is converted for good, if that were its only reaction. A product can fall back until its by-product leaves, or until a further step uses it up, which is assumed to take a second. Only the time that a site spends unreacted is counted, so a rate can exceed that step's. The rate includes the wait for a molecule, so it can't exceed the collisions, and methods that all reach that limit may still differ on the barrier. Tunnelling, other conformers and a weakly bound molecule's free gliding are left out, so the spread isn't the whole error. These are single steps on an ideal face, and not rates of growth."}, "known_errors": ["This method's transition states missed our check against measurements: r²SCAN+rVV10 put 18 of 19, mostly of small molecules on silicon and metals, lower against the gas than experiments do, and was off by 0.38 eV on average (76% of their mean size, or 3.7 decades in a rate at 250 °C), and rev-vdW-DF2 by 0.30 eV (59%). A second check judged r²SCAN+rVV10's mean errors by pass marks that we fixed beforehand. Its measurements are mostly of small molecules, and its desorptions mostly of weakly bound ones, near 200 K. The 55 free-energy barriers to desorption from metals were 22% off, mostly too high, which passes, but is no better than guessing one value for all (rev-vdW-DF2 was 30% off, mostly too low, and misses). Without Au and Ag r²SCAN+rVV10's error is 32%, which would miss. The 31 on bare oxides and graphite were 18% off, which passes (rev-vdW-DF2 was 29% off, and misses). The 20 prefactors of desorption were 1.5 decades off, mostly too high, which only just passes, but is no better than guessing one value for all. The 16 free-energy barriers to a first reaction on metals were 26% off, mostly too low, which misses (rev-vdW-DF2 was 26% off, mostly too low, and misses). The 14 free-energy barriers to a layer's decomposition on metals were 51% off, mostly too high, which misses, and is no better than guessing one value for all (rev-vdW-DF2 was 50% off, and misses). The worst was four times too high, in a perfect layer that left its fragments no free site, and 3 more layers gave no value. The 10 chances that a precursor reacts at a collision were 4.2 decades off, too high in 8, which misses, and is no better than guessing one value for all (rev-vdW-DF2 was 4.0 decades off, too high in 8, and misses). About half of those references are our estimates from the dose that saturates a face, whereas the calculation is for its best site. The 12 chances that H₂ or CH₄ reacts at a collision with a metal were 1.6 decades off, too high in 12, which passes (rev-vdW-DF2 was 1.0 decades off, too high in 10, and passes). The 43 full layers' densities were 27% off, which misses. On metals the outcome was right for 42 of 43 molecules that react on heating, and 18 of 27 that leave whole, which misses. Another 5 of its slowest cases hadn't ended. No rate was checked for a precursor of Mo, Ru or Hf, on a native oxide, or for any precursor on a layer.", "The layer is one packing in a small periodic cell, on an ideal slab, and a missing molecule repeats in every cell. A real layer has a range of gaps, and boundaries and dirt, and can spread aside to make room. A co-reactant can also change it, as by hydrolysing a silane's remaining ligands. So these numbers don't say whether a real film grows. No barrier in a layer has been checked against a measurement.", "Forty cases on layers were searched again, from another seed and with twice the effort. In r²SCAN+rVV10, 76 bound states moved by 0.06 eV on average (5% of the binding), and three were lower by 0.2 to 0.9 eV. 126 reactions' tops moved by 0.15 eV (13% of their mean distance from the gas's level): 12 were lower by 0.2 to 1.3 eV, and 14 higher by 0.2 to 1.0. So the fastest rate at 250 °C moved over a hundredfold on 17 of 75 faces. Both searches share their potentials and their rules for sites, and can miss the same path.", "Outside the rates, energies are electronic ones, extrapolated to no smearing, with no zero-point, thermal or entropy terms and no spin–orbit coupling. They hold for this slab and coverage, and the slab's size wasn't varied for this case.", "These are calculated steps on ideal slabs, and no forecast of whether or where a film grows, even where the methods agree. A rule that we built on such steps called 22 of 50 published cases of selective deposition rightly (44%), where always saying “no selectivity” gets 25.", "The Si₃N₄ slab isn't in its lowest form. The values here count from the slab as it was prepared, unless they say otherwise."], "doubts": ["This is one patch of 1.2 nm² of one glass, whose sites differ from each other and from other patches'. Its top has tetrahedra that share an edge, which may be unusually reactive."], "on_the_full_layer": {"the_layer_alone": {"room_above_the_roomiest_site_Å": 2.2, "gap_eV": {"r²SCAN+rVV10": 2.83, "HSE06-D3(BJ)": 3.87}, "band_edges_from_the_vacuum_eV": {"r²SCAN+rVV10": {"highest_filled": -4.66, "lowest_empty": -1.83}, "HSE06-D3(BJ)": {"highest_filled": -5.29, "lowest_empty": -1.42}}, "dipole_e_Å": 0.4}, "binding": {"value": {"quantity": "adsorption energy of the whole precursor, which is negative where it binds", "eV": {"r²SCAN+rVV10": -0.41, "HSE06-D3(BJ)": -0.51, "optB88-vdW": -0.54, "rev-vdW-DF2": -0.33, "ωB97M-V": -0.49, "r²SCAN+rVV10 in VASP": -0.42}, "agreement": "The slab's 5 methods with dispersion agree on the sign, and span 0.21 eV, or 51% of r²SCAN+rVV10's value."}, "held_by": "no bond or hydrogen bond, going by distances", "shortest_distances_Å": {"its Hf to an inhibitor's H": 2.99}, "height_of_its_Hf_above_the_undisturbed_layer's_highest_heavy_atom_Å": 1.7, "bader_charge_of_the_bound_molecule_e": -0.01}, "reactions": [{"sort": "exchange of its Cl with the face's N–H", "equation": "N–H* + HfCl₄ → N–HfCl₃* + HCl"}, {"sort": "an attack at the O that anchors the inhibitor, with a ligand going to the face's Si", "equation": "[C₇H₅O₂]* + HfCl₄ → Cl* + [C₇H₅O₂]HfCl₃"}], "rates": {"celsius": [150, 250, 350], "gas_pressure_Pa": 10, "log10_collisions_with_a_site_per_second": [4.2, 4.1, 4.1], "the_whole_molecule": {"vibrations": "estimated", "entropy_of_adsorption_J_per_mol_K_at_250_C_and_1_bar": -164, "desorption": {"log10_rate_constant_per_second": {"r²SCAN+rVV10": ["at once", "at once", "at once"], "rev-vdW-DF2": ["at once", "at once", "at once"], "optB88-vdW": [11.4, 12.4, 13.0], "HSE06-D3(BJ)": [11.8, 12.7, "at once"], "ωB97M-V": [12.0, 12.9, "at once"]}}, "log10_share_of_sites_taken_if_it_did_not_react": {"r²SCAN+rVV10": [-8.8, -9.5, -10.0], "rev-vdW-DF2": [-9.7, -10.2, -10.6], "optB88-vdW": [-7.2, -8.3, -9.0], "HSE06-D3(BJ)": [-7.6, -8.6, -9.2], "ωB97M-V": [-7.8, -8.8, -9.4], "spread": [2.5, 1.9, 1.6]}}, "reactions": [{"equation": "N–H* + HfCl₄ → N–HfCl₃* + HCl"}, {"equation": "[C₇H₅O₂]* + HfCl₄ → Cl* + [C₇H₅O₂]HfCl₃, where the inhibitor's group is in square brackets", "vibrations": "estimated", "over_its_transition_state_from_the_bound_molecule": {"log10_prefactor_per_second_at_250_C": 10.8, "arrhenius_activation_energy_eV_at_250_C": {"r²SCAN+rVV10": 2.71, "rev-vdW-DF2": 2.81, "optB88-vdW": 2.89, "HSE06-D3(BJ)": 2.69, "ωB97M-V": 2.46}, "log10_rate_constant_per_second": {"r²SCAN+rVV10": [-21.5, -15.3, -11.1], "rev-vdW-DF2": [-22.7, -16.3, -12.0], "optB88-vdW": [-23.7, -17.1, -12.6], "HSE06-D3(BJ)": [-21.2, -15.1, -11.0], "ωB97M-V": [-18.5, -12.9, -9.1], "spread": [5.2, 4.2, 3.5]}}, "log10_reverse_rate_constant_per_second": {"r²SCAN+rVV10": [-7.5, -3.5, -0.9], "rev-vdW-DF2": [-7.8, -3.8, -1.1], "optB88-vdW": [-8.5, -4.4, -1.6], "HSE06-D3(BJ)": [-7.2, -3.3, -0.7], "ωB97M-V": [-6.5, -2.7, -0.2], "spread": [2.0, 1.7, 1.4]}, "log10_chance_that_a_colliding_molecule_reacts_before_it_leaves": {"r²SCAN+rVV10": [-34.5, -29.0, -25.2], "rev-vdW-DF2": [-36.6, -30.7, -26.7], "optB88-vdW": [-35.1, -29.5, -25.6], "HSE06-D3(BJ)": [-33.0, -27.8, -24.3], "ωB97M-V": [-30.5, -25.7, -22.5], "spread": [6.1, 5.0, 4.2]}, "log10_rate_per_site_per_second_if_it_were_the_only_reaction": {"r²SCAN+rVV10": [-30.3, -24.9, -21.2], "rev-vdW-DF2": [-32.4, -26.6, -22.6], "optB88-vdW": [-30.9, -25.4, -21.6], "HSE06-D3(BJ)": [-28.9, -23.7, -20.2], "ωB97M-V": [-26.3, -21.6, -18.4], "spread": [6.1, 5.0, 4.2]}}]}}, "on_the_layer_with_one_molecule_missing": {"the_layer_alone": {"room_above_the_roomiest_site_Å": 2.9, "gap_eV": {"r²SCAN+rVV10": 2.79, "HSE06-D3(BJ)": 3.81}, "band_edges_from_the_vacuum_eV": {"r²SCAN+rVV10": {"highest_filled": -4.67, "lowest_empty": -1.89}, "HSE06-D3(BJ)": {"highest_filled": -5.31, "lowest_empty": -1.5}}, "dipole_e_Å": 0.4}, "binding": {"value": {"quantity": "adsorption energy of the whole precursor, which is negative where it binds", "eV": {"r²SCAN+rVV10": -0.61, "HSE06-D3(BJ)": -0.76, "optB88-vdW": -0.76, "rev-vdW-DF2": -0.51, "ωB97M-V": -0.73, "r²SCAN+rVV10 in VASP": -0.62}, "agreement": "The slab's 5 methods with dispersion agree on the sign, and span 0.25 eV, or 41% of r²SCAN+rVV10's value."}, "held_by": "no bond or hydrogen bond, going by distances", "shortest_distances_Å": {"its Hf to an inhibitor's C": 3.69}, "height_of_its_Hf_above_the_undisturbed_layer's_highest_heavy_atom_Å": 0.5, "bader_charge_of_the_bound_molecule_e": -0.02}, "reactions": [{"sort": "exchange of its Cl with the face's N–H", "equation": "N–H* + HfCl₄ → N–HfCl₃* + HCl"}, {"sort": "an attack at the O that anchors the inhibitor, with a ligand going to the face's Si", "equation": "[C₇H₅O₂]* + HfCl₄ → Cl* + [C₇H₅O₂]HfCl₃"}], "rates": {"celsius": [150, 250, 350], "gas_pressure_Pa": 10, "log10_collisions_with_a_site_per_second": [4.2, 4.1, 4.1], "the_whole_molecule": {"vibrations": "estimated", "entropy_of_adsorption_J_per_mol_K_at_250_C_and_1_bar": -164, "desorption": {"log10_prefactor_per_second_at_250_C": 16.5, "arrhenius_activation_energy_eV_at_250_C": {"r²SCAN+rVV10": 0.49, "rev-vdW-DF2": 0.4, "optB88-vdW": 0.65, "HSE06-D3(BJ)": 0.65, "ωB97M-V": 0.62}, "log10_rate_constant_per_second": {"r²SCAN+rVV10": [10.6, 11.7, 12.5], "rev-vdW-DF2": [11.7, 12.6, "at once"], "optB88-vdW": [8.8, 10.3, 11.2], "HSE06-D3(BJ)": [8.7, 10.2, 11.2], "ωB97M-V": [9.1, 10.6, 11.5], "spread": [3.0, 2.4, null]}}, "log10_share_of_sites_taken_if_it_did_not_react": {"r²SCAN+rVV10": [-6.4, -7.6, -8.4], "rev-vdW-DF2": [-7.5, -8.5, -9.2], "optB88-vdW": [-4.6, -6.1, -7.2], "HSE06-D3(BJ)": [-4.6, -6.1, -7.2], "ωB97M-V": [-5.0, -6.4, -7.4], "spread": [2.9, 2.4, 2.0]}}, "reactions": [{"equation": "N–H* + HfCl₄ → N–HfCl₃* + HCl"}, {"equation": "[C₇H₅O₂]* + HfCl₄ → Cl* + [C₇H₅O₂]HfCl₃, where the inhibitor's group is in square brackets", "vibrations": "estimated", "over_its_transition_state_from_the_bound_molecule": {"log10_prefactor_per_second_at_250_C": 10.8, "log10_rate_constant_per_second": {"r²SCAN+rVV10": [-11.1, -6.9, -4.1], "rev-vdW-DF2": [-11.3, -7.1, -4.2], "optB88-vdW": [-11.8, -7.5, -4.6], "HSE06-D3(BJ)": [-10.5, -6.4, -3.7], "ωB97M-V": [-9.1, -5.3, -2.7], "spread": [2.7, 2.2, 1.9]}}, "log10_rate_per_site_per_second_if_it_were_the_only_reaction": {"r²SCAN+rVV10": [-17.5, -14.5, -12.5], "rev-vdW-DF2": [-18.8, -15.6, -13.4], "optB88-vdW": [-16.5, -13.7, -11.8], "HSE06-D3(BJ)": [-15.1, -12.6, -10.8], "ωB97M-V": [-14.1, -11.7, -10.1], "spread": [4.7, 3.9, 3.3]}}]}}, "run_times": ["annealing of the layer with the learned potential PET-MAD and D3(BJ), 2 runs (149 to 160 atoms): 594 to 871 s each on 16 vCPUs (AMD EPYC).", "search for the precursor's poses on the layer with the learned potential PET-MAD and D3(BJ), 2 runs (154 to 165 atoms): 803 to 979 s each on 16 vCPUs (AMD EPYC, Intel Xeon).", "search for the precursor's reaction in the layer with the learned potential PET-MAD and D3(BJ), 4 runs (154 to 165 atoms): 2,795 to 5,134 s each on 16 vCPUs (AMD EPYC, Intel Xeon).", "r²SCAN+rVV10 relaxation of a molecule in our DFT code, with the learned potential PET-MAD choosing the steps, 2 runs (2 to 5 atoms): 15 to 19 s each on 8 vCPUs (AMD EPYC).", "r²SCAN+rVV10 single point of a molecule in our DFT code, with a search for lower electronic states, 2 runs (2 to 5 atoms): 16 to 35 s each on 8 vCPUs (AMD EPYC).", "r²SCAN+rVV10 relaxation in our DFT code, with the learned potential PET-MAD choosing the steps, 18 runs (136 to 165 atoms): 35 to 370 s each on 16 vCPUs (AMD EPYC, Intel Xeon).", "anneals by molecular dynamics, and relaxations with a learned potential, and not DFT, 5 runs (154 to 165 atoms): 137 to 193 s each on one shared H100.", "r²SCAN+rVV10 single point in our DFT code, with a search for lower electronic states, 14 runs (136 to 165 atoms): 69 to 334 s each on 16 vCPUs (AMD EPYC, Intel Xeon).", "r²SCAN+rVV10 held relaxation in our DFT code, with the learned potential PET-MAD choosing the steps (165 atoms): 65 s on 16 vCPUs (AMD EPYC).", "r²SCAN+rVV10 search for a saddle in our DFT code, with the learned potential PET-MAD choosing the steps, 3 runs (154 to 165 atoms): 72 to 217 s each on 16 vCPUs (AMD EPYC).", "r²SCAN+rVV10 relaxation of a molecule in our DFT code, with the learned potential PET-MAD choosing the steps, 2 runs (18 atoms): 69 to 77 s each on 16 vCPUs (Intel Xeon).", "r²SCAN+rVV10 single point of a molecule in our DFT code, with a search for lower electronic states, 2 runs (18 atoms): 117 to 151 s each on 16 vCPUs (AMD EPYC, Intel Xeon).", "rev-vdW-DF2 single point in our DFT code, with a search for lower electronic states, 2 runs (149 to 160 atoms): 38 to 71 s each on 16 vCPUs (AMD EPYC, Intel Xeon).", "optB88-vdW single point in our DFT code, with a search for lower electronic states, 2 runs (149 to 160 atoms): 67 to 423 s each on 16 vCPUs (Intel Xeon).", "HSE06-D3(BJ) single point in our DFT code, with a search for lower electronic states, 2 runs (149 to 160 atoms): 318 to 374 s each on 16 vCPUs (AMD EPYC, Intel Xeon).", "ωB97M-V single point in our DFT code, with a search for lower electronic states, 2 runs (149 to 160 atoms): 577 to 1,221 s each on 16 vCPUs (AMD EPYC, Intel Xeon).", "rev-vdW-DF2 single point of a molecule in our DFT code, with a search for lower electronic states, 2 runs (2 to 5 atoms): 15 to 25 s each on 8 vCPUs (AMD EPYC).", "optB88-vdW single point of a molecule in our DFT code, with a search for lower electronic states, 2 runs (2 to 5 atoms): 11 to 25 s each on 8 vCPUs (AMD EPYC).", "HSE06-D3(BJ) single point of a molecule in our DFT code, with a search for lower electronic states, 2 runs (2 to 5 atoms): 14 to 31 s each on 8 vCPUs (AMD EPYC).", "ωB97M-V single point of a molecule in our DFT code, with a search for lower electronic states, 2 runs (2 to 5 atoms): 35 to 54 s each on 8 vCPUs (AMD EPYC).", "rev-vdW-DF2 single point of a molecule in our DFT code, with a search for lower electronic states, 2 runs (18 atoms): 25 to 43 s each on 16 vCPUs (AMD EPYC, Intel Xeon).", "optB88-vdW single point of a molecule in our DFT code, with a search for lower electronic states, 2 runs (18 atoms): 40 to 83 s each on 16 vCPUs (AMD EPYC, Intel Xeon).", "HSE06-D3(BJ) single point of a molecule in our DFT code, with a search for lower electronic states, 2 runs (18 atoms): 79 to 116 s each on 16 vCPUs (Intel Xeon).", "ωB97M-V single point of a molecule in our DFT code, with a search for lower electronic states, 2 runs (18 atoms): 436 to 629 s each on 16 vCPUs (Intel Xeon).", "rev-vdW-DF2 single points on 5 structures in our DFT code, with a search for lower electronic states (165 atoms): 664 s on 16 vCPUs (AMD EPYC).", "optB88-vdW single points on 5 structures in our DFT code, with a search for lower electronic states (165 atoms): 234 s on 16 vCPUs (AMD EPYC).", "HSE06-D3(BJ) single points on 5 structures in our DFT code, with a search for lower electronic states (165 atoms): 1,940 s on 16 vCPUs (Intel Xeon).", "ωB97M-V single points on 5 structures in our DFT code, with a search for lower electronic states (165 atoms): 6,220 s on 16 vCPUs (AMD EPYC).", "rev-vdW-DF2 single points on 7 structures in our DFT code, with a search for lower electronic states (154 atoms): 1,066 s on 16 vCPUs (Intel Xeon).", "optB88-vdW single points on 7 structures in our DFT code, with a search for lower electronic states (154 atoms): 1,209 s on 16 vCPUs (Intel Xeon).", "HSE06-D3(BJ) single points on 7 structures in our DFT code, with a search for lower electronic states (154 atoms): 1,830 s on 16 vCPUs (Intel Xeon).", "ωB97M-V single points on 7 structures in our DFT code, with a search for lower electronic states (154 atoms): 5,568 s on 16 vCPUs (AMD EPYC)."]}